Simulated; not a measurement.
{"formula": "Ba3Si2B6O16", "space_group": "P-1", "property": "vacancy", "of": {"defect": "Si vacancy", "ends_as": "another defect, in which one B atom has moved into the empty site", "charge": 0}, "method": {"name": "r²SCAN supercell, relaxed in a fixed cell", "program": "dft", "known_error": "In 25 pure metals the vacancy's energy was 0.3 eV from the measured one on average and up to 1.1 eV off, and five vacancies other than O's in compounds with a gap were 0.2 to 1.1 eV too low; no alloy or metallic compound was checked, and of magnetic compounds only two oxides, whose O vacancies were 0.3 and 0.9 eV too high."}, "notes": ["It is in a supercell of 108 atoms that repeats every 10.6 Å.", "In the compound the chemical potential of Si is at most its element's, and wherever it is lower, the vacancy costs less by as much.", "Only the neutral defect was calculated, though in a crystal with a gap a charged one may cost less.", "The remaining notes are on the crystal's structure and ground state.", "The gap in r²SCAN is typically 20 to 30% too narrow, by our tests."], "values": {"formation_energy_with_its_atom_put_in_its_element_eV": 11.51, "the_same_with_no_atom_moved_eV": 15.18, "element_as": "Si (space group Fd-3m)", "change_of_net_moment_muB": 0.0}, "structure": {"cell": {"a": 5.032, "b": 7.572, "c": 8.547, "alpha": 77.17, "beta": 77.73, "gamma": 87.36}, "sites": [["Ba", "1a", 0, 0, 0], ["Ba", "2i", 0.1211, 0.5798, 0.7341], ["Si", "2i", 0.2589, 0.1738, 0.5595], ["B", "2i", 0.3167, 0.7597, 0.296], ["B", "2i", 0.469, 0.3047, 0.9755], ["B", "2i", 0.4787, 0.0916, 0.253], ["O", "2i", 0.0287, 0.7267, 0.3888], ["O", "2i", 0.2003, 0.3242, 0.9943], ["O", "2i", 0.2786, 0.972, 0.6724], ["O", "2i", 0.2847, 0.1783, 0.3665], ["O", "2i", 0.3551, 0.6391, 0.1784], ["O", "2i", 0.3655, 0.9451, 0.2048], ["O", "2i", 0.4041, 0.7715, 0.8954], ["O", "2i", 0.4987, 0.7057, 0.4147]], "relaxed_in": "r²SCAN", "starting_structure": "a measured one from the Crystallography Open Database"}, "ground_state": {"method": "r²SCAN", "program": "dft", "energy_above_hull_meV_per_atom": 0, "magnetic_order": "none"}, "notes_on_the_results": {"notes": ["Relaxing moves the nearest atoms: 4 O by 0.13 Å inwards on average. One B atom has left its own site and ends in the empty one. The distances that shorten by 0.4 Å or more, to under 3.6 Å, are 1 B–O from 5.76 to 1.48 Å, 1 B–O from 4.26 to 1.48 Å, 1 B–O from 4.44 to 1.52 Å, 1 B–O from 3.32 to 1.52 Å, 2 O–O from 2.39 to 1.45 Å, 1 B–Ba from 7.17 to 3.53 Å and 11 more, which may include new bonds. Further out, 1 B and 1 O move by 1.1 to 4.2 Å.", "The crystal's gap in r²SCAN is 6.25 eV, and the vacancy leaves 2.0 empty states in it, about 4.2 eV above the valence band, and 2.0 empty states in it, about 5.9 eV above the valence band. Its filled levels lie up to about 0.3 eV above the valence band.", "A learned potential (PET-OMat) gave DFT its first guess. It also pushed the atoms around this vacancy to look for other minima, and the lowest that it reached in that way led DFT to a higher form. Ten further starting structures for DFT had a new bond or two between the vacancy's anions, or one anion moved into the empty site. Those gave no clearly lower form. The potential also relaxed nearby atoms of other elements into the empty site. Only its lowest result was a further starting structure for DFT, with one B moved in from 4.2 Å away, though the nearest B lies at 2.8 Å. That led to the lowest form. A form with the site still empty could persist behind a barrier, which wasn't calculated. Such a search can miss a still lower form. Also relaxed: the same site from a pushed guess, 1.46 eV higher (its largest move is O's 1.81 Å, its shortest new contact is O–O at 1.45 Å and its highest filled level lies about 0.9 eV above the valence band); the same site from a starting structure with an anion in the empty site, 1.55 eV higher (its largest move is O's 1.59 Å, its shortest new contact is O–O at 1.43 Å and its highest filled level lies about 1.0 eV above the valence band); the same site from a starting structure with an anion in the empty site, 1.60 eV higher (its largest move is O's 2.28 Å, its shortest new contact is O–O at 1.44 Å and its highest filled level lies about 1.1 eV above the valence band); the same site from its first guess, 1.81 eV higher; the same site from a starting structure with bonded anions, 1.89 eV higher; the same site from a starting structure with an anion in the empty site, 2.00 eV higher; the same site from a starting structure with bonded anions, 2.22 eV higher; the same site from a starting structure with bonded anions, 2.58 eV higher; the same site from a starting structure with bonded anions, 2.90 eV higher. Part of that comparison is only on the relaxation's coarser k-points."]}, "run_times": {"this_property": ["The learned potential PET-OMat, relaxations of a supercell with a vacancy (107 atoms, 1 defect position): 3.9 min on 16 vCPUs (AMD EPYC).", "r²SCAN relaxation in a fixed cell, 19 runs (107 atoms, 8 k-points): from 53 s (spin-polarised, 5 steps) to 4.5 min (spin-polarised, 11 steps) on 16 vCPUs (AMD EPYC), summing to 32 min.", "r²SCAN single point, 35 runs: from 13 s (27 atoms, 72 k-points) to 81 s (107 atoms, 8 k-points, spin-polarised) on 16 vCPUs (AMD EPYC), summing to 30 min.", "r²SCAN single point (27 atoms, 32 k-points): 18 s on 4 vCPUs (AMD EPYC).", "r²SCAN relaxation in a fixed cell, 2 runs (8 k-points): 98 s (108 atoms, 6 steps) and 3.2 min (107 atoms, 12 steps) on 16 vCPUs (Intel Xeon).", "r²SCAN single point, 4 runs (107 atoms): from 2.0 min to 11 min (both of those: 8 k-points, spin-polarised) on 4 vCPUs (Intel Xeon), summing to 26 min.", "Together these used 21 vCPU-hours.", "Its runs, timed or not, include those on the perfect crystal, but not any shared ones behind its element's energy.", "Besides those, the learned potential PET-OMat, relaxations with an atom of another element moved into the empty site: 26 min on 16 vCPUs (AMD EPYC), for 64 vacancies at once."]}}